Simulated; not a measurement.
{"formula": "Sr2IrIn6", "space_group": "P-3m1", "property": "Bader charges", "method": {"name": "r²SCAN, with Bader's analysis of the density", "program": "our DFT code", "known_error": "In our tests on over 100 crystals, our DFT code's and VASP's mean charges of an element differed by 0.01 e in the median, and by about 0.3 e at most, in perchlorates, where our DFT code's match a calculation with all the electrons."}, "notes": ["A Bader charge is not an oxidation state: in a salt it's usually smaller, and in an alloy it also counts how the atoms share the space.", "Our own script averages the atoms' charges, and gives any maximum of the density on a bond between two like atoms of a non-metal or metalloid to those atoms.", "Electrons between the atoms, as in an electride, count as an atom's unless the density has a maximum there.", "The values leave out spin–orbit coupling."], "structure": {"cell": {"a": 6.613, "c": 6.146}, "sites": [["Sr", "2d", "1/3", "2/3", 0.178], ["Ir", "1a", 0, 0, 0], ["In", "6i", 0.1708, 0.8292, 0.6919]], "relaxed_in": "r²SCAN", "starting_structure": "a calculated one from the Alexandria database"}, "values": {"mean_charges_e": {"Sr": 1.32, "Ir": -1.33, "In": -0.22}, "mean_basin_volumes_Å3": {"Sr": 20.2, "Ir": 27.9, "In": 27.4}}, "ground_state": {"method": "r²SCAN", "program": "our DFT code", "energy_above_hull_meV_per_atom": 98, "magnetic_order": "none"}, "run_times": {"this_property": ["Our DFT code, r²SCAN single point with Bader charges (9 atoms, 486 k-points): 25 s on 4 vCPUs (AMD EPYC)."]}}